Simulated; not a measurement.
{"formula": "Sr2Mg4InSn3", "space_group": "P-4m2", "property": "optical response and colour of a metal", "method": {"name": "r²SCAN", "program": "dft", "known_error": "In our tests on 21 metals, its reflectance near 633 nm missed the measured one by 4 percentage points in the median, but by 19 to 28 in copper, TiN and AuAl₂, and in an earlier test by 38 in VN."}, "notes": ["The spectrum is that of independent particles, without local fields or spin–orbit coupling. The free electrons' damping isn't calculated, but taken as 0.1 eV. The transitions between bands are smeared by 0.1 eV, and their lifetimes, which would smooth peaks and dips, are left out.", "A reflectance is a flat surface's at normal incidence, and the colour is that of its mirror reflection in daylight. They and ε are means over polarisations. The film is free-standing and has that mean ε, and the sunlight is AM1.5G. The sphere is far smaller than the wavelength, and a value for a range is a mean over photon energy. The dip is the lowest clear local minimum from 390 to 750 nm, and its place is only rough.", "The lowest plasmon is taken as the first energy at which ε₁ rises through zero with an ε₂ under 2, or under 5 if that zero is sharp. The strongest peak of energy loss can lie far higher. Over 8 eV ε₁ often grazes zero, so the plasmon can be many eV wide, and another zero could have counted. Its energy hasn't been tested against measurement."], "structure": {"cell": {"a": 4.742, "c": 12.371}, "sites": [["Sr", "2g", 0, 0.5, 0.2481], ["Mg", "1a", 0, 0, 0], ["Mg", "1b", 0.5, 0.5, 0], ["Mg", "2g", 0, 0.5, 0.6385], ["In", "1c", 0.5, 0.5, 0.5], ["Sn", "1d", 0, 0, 0.5], ["Sn", "2g", 0, 0.5, 0.862]], "relaxed_in": "r²SCAN", "starting_structure": "a calculated one from the Alexandria database"}, "values": {"unscreened_plasma_energy_of_free_electrons_eV": 3.94, "least_unscreened_plasma_energy_over_polarisations_eV": 0.75, "polarisation_of_plasmon_and_onset": "across c", "lowest_plasmon_eV": 11.51, "interband_onset_eV": null, "reflectance_percent": {"450 nm": 56, "550 nm": 50, "633 nm": 41, "650 nm": 41}, "permittivity_at_633_nm": {"ε1": 11, "ε2": 15}, "dip_in_reflectance": {"wavelength_nm": 640, "reflectance_percent": 41}, "interband_ε2": {"0.5 eV": 9.1, "0.75 eV": 11, "1 eV": 8.3, "1.25 eV": 13, "1.5 eV": 13, "2 eV": 15, "3 eV": 21, "5 eV": 4.1}, "colour_CIELAB": {"L*": 75, "a*": -3, "b*": -7, "C*": 8}, "sunlight_absorbed_by_an_opaque_piece_percent": 48, "daylight_through_a_10_nm_film_percent": 21, "width_of_hyperbolic_range_eV": 0.62, "absorption_of_a_small_sphere_in_water_um2_per_um3": {"400 to 700 nm": 10, "700 to 1350 nm": 7.5}, "mean_interband_ε2_from_800_to_2500_nm": 11}, "ground_state": {"method": "r²SCAN", "program": "dft", "energy_above_hull_meV_per_atom": 23, "magnetic_order": "none"}, "notes_on_the_results": {"notes": ["The free electrons' plasma energy is 3.94 eV (4.8 across c and 0.8 along c). The plasmon is given for light polarised across c, where the crystal conducts best. That polarisation's ε₁ first rises through zero at 1.52 eV, but with an ε₂ of 12 that is too damped to count as a plasmon. The lowest zero that is sharp, or has little loss, is the plasmon at 11.51 eV.", "Up to 8 eV, the mean ε₂ of the transitions between bands has a local peak of 24 at 2.8 eV. For light polarised across c, the ε₂ of the transitions between bands is already over 1 at 0.3 eV, the lowest energy that is looked at, so no onset is given. A clear window, in which it stays under 1 just above the plasmon, is looked for only where the plasmon lies under 5 eV.", "At 633 nm, by axis, ε is 6.4 + 9.6i across c and 19 + 26i along c. Depending on the polarisation, it reflects 35% across c and 53% along c, a contrast of 18 points.", "Between 0.5 and 5 eV, a small sphere of it in water absorbs with its most prominent peak at 1.71 eV, where its cross-section for each volume is 9.9 μm² per μm³ and ε is 2.5 + 10i for the polarisation that absorbs most. By 5 eV that cross-section has risen further, to 110. The sphere's plasmon needs ε₁ near −3.5 and a small ε₂.", "From 0.3 eV, the lowest energy that is looked at, to 0.92 eV the crystal is hyperbolic: ε₁ is negative for one polarisation and positive for another, and in both larger in size than ε₂. The loss matters least at 0.41 eV, where ε is −122 + 41i across c and 23 + 6.1i along c. Its upper end is set by the negative ε₁, and just beyond it ε is −13 + 13i across c."]}, "run_times": {"this_property": ["r²SCAN single point with independent-particle optics (10 atoms, 256 k-points, 128-point k-mesh for the optics, 144 bands, k·p interpolation between the k-points): 1.9 min on 4 vCPUs (AMD EPYC)."]}}